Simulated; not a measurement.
{"formula": "KSr2Ta3O10", "space_group": "P4/mmm", "property": "relaxed structure and formation energy", "method": {"name": "r²SCAN", "program": "dft", "known_error": "On oxides and halides in our tests, it missed measured formation enthalpies by 0.07 eV per atom and volumes by 1% on average. Its competing phases and elements may have used any of our builds. Put on one zero, their energies agreed within 0.13 meV per atom in nine of ten, but about one magnetic run in fifty ended in another state."}, "notes": ["A learned potential took the relaxation's first steps, and DFT finished it. No distortion of lower symmetry was looked for, except any that an order of spins or orbitals brings, so the crystal may be unstable against one.", "The values with spin–orbit coupling rest on a further run, with no atom moved. All the others leave it out.", "The hull is built from a list of measured and predicted phases of these elements, in the same method. Most of those were relaxed by a learned potential and then loosely by DFT, which in a few left the potential's cell as it was.", "In our tests the cohesive energies of 22 transition metals missed by 0.4 eV per atom on average, and a compound carries its elements' errors in proportion.", "A label such as Ta1 counts that element's sites, in the structure's order.", "The formation energy is relative to bcc K, fcc Sr (ferromagnetic in r²SCAN, unlike the real metal; the moments lower that metal by about 8 meV per Sr atom), bcc Ta and O₂ molecules.", "Our list of phases has no other structure of this formula, so none was compared.", "The gap in r²SCAN is typically 20 to 30% too narrow, by our tests."], "values": {"formation_energy_eV_per_atom": -3.173, "energy_above_hull_meV_per_atom": 32, "cohesive_energy_eV_per_atom": 6.72, "band_gap_eV": 2.6, "gap_is_direct": false, "least_direct_gap_eV": 2.91, "density_g_per_cm3": 6.51, "volume_Å3_per_atom": 14.62, "magnetic_order": "none", "formation_energy_with_spin_orbit_eV_per_atom": -3.17, "band_gap_with_spin_orbit_eV": 2.58, "least_direct_gap_with_spin_orbit_eV": 2.86, "dimensions_of_bonding": 3, "is_polar": false, "nearest_neighbours_Å": {"Ta–O": 1.77, "Sr–O": 2.61, "K–O": 3.13}, "neighbours": {"K": "8 O at 3.13 Å [distorted KO₈ cube]", "Sr": "12 O (4 at 2.61, 4 at 2.79 and 4 at 2.98 Å) [SrO₁₂ cuboctahedron]", "Ta1": "6 O at 1.96 Å [TaO₆ octahedron]", "Ta2": "6 O (1 at 1.77, 4 at 2.00 and 1 at 2.42 Å) [TaO₆ octahedron, uneven bonds, angles 78 to 102°]", "O1": "2 Ta at 1.96 Å (180° apart) and 4 Sr at 2.98 Å", "O2": "1 Ta at 1.77 Å and 4 K at 3.13 Å", "O3": "2 Ta at 1.96 and 2.42 Å (180° apart) and 4 Sr at 2.79 Å", "O4": "2 Ta at 2.00 Å (156° apart) and 2 Sr at 2.61 Å"}, "shortest_distances_of_other_pairs_Å": {"Sr–Ta": 3.5, "K–K": 3.92, "Sr–Sr": 3.92, "Ta–Ta": 3.92}, "lowest_mixture_of_other_formulas": [{"formula": "Sr2Ta2O7", "space_group": "Cmcm", "share_of_atoms": 0.688, "formation_energy_eV_per_atom": -3.331, "structure_is_from": "the Materials Project"}, {"formula": "KTaO3", "space_group": "Pm-3m", "share_of_atoms": 0.312, "formation_energy_eV_per_atom": -2.928, "structure_is_from": "the Materials Project"}], "energy_above_that_mixture_meV_per_atom": 32}, "structure": {"cell": {"a": 3.919, "c": 15.236}, "sites": [["K", "1a", 0, 0, 0], ["Sr", "2g", 0, 0, 0.353], ["Ta", "1d", 0.5, 0.5, 0.5], ["Ta", "2h", 0.5, 0.5, 0.2124], ["O", "2e", 0, 0.5, 0.5], ["O", "2h", 0.5, 0.5, 0.0961], ["O", "2h", 0.5, 0.5, 0.3714], ["O", "4i", 0, 0.5, 0.2398]], "relaxed_in": "r²SCAN", "before_relaxation": {"source": "a calculated one, made by putting other elements into a structure from the Materials Project or the Crystallography Open Database and relaxing it with the learned potential PET-OMat", "space_group": "P4/mmm", "cell": {"a": 3.953, "c": 15.483}, "sites": [["K", "1a", 0, 0, 0], ["Sr", "2g", 0, 0, 0.3533], ["Ta", "1d", 0.5, 0.5, 0.5], ["Ta", "2h", 0.5, 0.5, 0.2139], ["O", "2e", 0, 0.5, 0.5], ["O", "2h", 0.5, 0.5, 0.0983], ["O", "2h", 0.5, 0.5, 0.3721], ["O", "4i", 0, 0.5, 0.2407]]}}, "notes_on_the_results": {"notes": ["Through its 12 O, Sr shares faces with 5 Sr and 8 Ta, and corners with 8 Sr. Through its 6 O, Ta1 shares faces with 8 Sr, and corners with 6 Ta (Ta–O–Ta 180°). Through its 6 O, Ta2 shares faces with 4 Sr, and corners with 5 Ta (Ta–O–Ta 156 to 180°). That count leaves out K.", "No moments survive from a start with parallel spins.", "The band gap is indirect, from M to Z. The least direct gap lies at Γ."]}, "run_times": {"relaxation_and_ground_state": ["The learned potential PET-MAD, first guess at the structure, which DFT may not use (16 atoms): 12 s on 4 vCPUs (AMD EPYC).", "r²SCAN single point, 3 runs (16 atoms): from 4 s (32 k-points) to 10 s (36 k-points, spin-polarised) on 4 vCPUs (AMD EPYC), summing to 22 s.", "r²SCAN relaxation (16 atoms, 36 k-points, 6 steps): 14 s on 4 vCPUs (Intel Xeon).", "r²SCAN single point with band energies, 2 runs (16 atoms, 36 k-points): 9 s (bands at 41 k-points) and 10 s (bands at 9 k-points) on 4 vCPUs (AMD EPYC).", "r²SCAN+SOC single point with band energies (16 atoms, 32 k-points, bands at 10 k-points): 16 s on 16 vCPUs (Intel Xeon).", "Together these used 8.7 vCPU-minutes."]}}